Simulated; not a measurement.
{"subject": "Diffusion of Cl in place of Si, with one Si vacancy, along the (113) twin boundary of TiSi2 (C54)", "series": ["Vacancies, alone or with a guest, diffusing along the (113) twin boundary of TiSi2 (C54), in which the moving element changes", "Diffusion of Cl in place of Si, with one Si vacancy, along grain boundaries of TiSi2 (C54), in which the boundary changes"], "method": "Plane-wave PAW r²SCAN, at a cutoff of 360 eV, with no spin–orbit coupling, zero-point energy, tunnelling or entropy. The periodic cell has 144 sites and one defect, 8.3 Å from its images. Its size is fixed, as are the atoms at its second boundary, 14.3 Å away. The perfect crystal's cell has 96 sites, and meshes that are about as dense. A learned potential proposed the defect's forms and the hops between them, some of several atoms at once, within about 4.5 Å of the boundary. An optimiser of ours then relaxed on r²SCAN's forces the forms that might be lowest, and the forms and saddles of the lowest routes, aiming at 0.03 eV/Å, on 5 k-points and with a Gaussian smearing of 0.25 eV. Those runs had no spin. It passed by those of the host's hops that the potential, corrected by the case's DFT results, put about 0.3 eV or more under their route's top. For some lesser hop it found only a path that stays under the route's top, and no saddle. Hops in which atoms pass from site to site in a ring round the cell, or that take an antisite about half its width from the rest of the defect, were left out. Each relaxed hop was traced from end to end, in steps that move no atom by more than about 1 Å, so a short one may have no points but its ends and its top. No frequencies were calculated. Each energy is a single point on 28 k-points, with a search for lower electronic states, extrapolated from a smearing of 0.15 eV. There the program solves a few k-points and interpolates to the rest, and the search's trials take a coarser mesh. The other methods are such single points on r²SCAN's deciding structures, on 28 k-points, scaled to their own volume of TiSi2: PBEsol (390 eV, lengths × 0.996) and RPBE (390 eV, lengths × 1.0114). Lengths, charges and moments are r²SCAN's. A route is a chain of hops that carries Cl on without end, at least partly along the named direction, and its migration barrier is its highest point over that defect's lowest form. A guest and its vacancy or extra atom travel together, within about half the cell's width, so routes on which they part are left out. Of the host's atoms only Si was sent from site to site, so forms and routes with antisites weren't sought, though any that turned up count. They could raise or lower the barrier. Each migration barrier counts from the lowest state in its own cell, so where the boundary binds the mover it can have a higher one than the crystal and still carry more.", "known_errors": "In random cases without a gap, a second search, twice as hard and on another potential, changed the easiest direction's value by 0.03 eV on average (2% of the mean value), and by over 0.1 eV in 4 of 32, and the other direction's by 0.02 eV on average (1% of the mean value), and by over 0.1 eV in 3 of 32. In tests, mostly of metals' grain boundaries, a new search in a cell of about twice the area changed the easiest direction's value by 0.15 eV on average (8% of the mean value), and by over 0.1 eV in 7 of 12, and the other direction's by 0.13 eV on average (6% of the mean value), and by over 0.1 eV in 3 of 11. One ordered boundary or interface at 0 K isn't a real one, which is more disordered and has many routes. ", "lab_check": "Too few measurements could be compared to pass or fail our migration barriers in conducting compounds. The mean error of r²SCAN was 1.56 eV for 3 loosely measured activation energies of guests in films of TiN (205% of their size, with all of ours too high). Such measurements disagree widely, and a film may have open gaps between its grains.", "clean_boundary": {"method": "r²SCAN", "crystal": "C54", "disorientation_deg": 68.98, "energy_J_m2": 1.369, "excess_volume_A": 0.21, "roomiest_hole_radius_A": 2.13, "roomiest_hole_radius_in_the_bulk_A": 1.74, "repeat_in_coincidence_cells": 1, "found_by": "A search of 7,218 trials on interatomic potentials, ranked by the learned PET-MAD, varied the grains' slide, the boundary's number of atoms and its repeat, at the crystal's composition. r²SCAN relaxed the lowest candidates, and this is the lowest of those that ended soundly, or the simplest that ties with it. Another form lies within 3% of its energy."}, "doubts": ["Some of these results are doubtful; see the notes after them."], "in_the_perfect_crystal": [{"defect": "Cl in place of Si, with one Si vacancy", "searched": {"PET-MAD": {"starts": 48, "forms": 19, "paths": 69}, "r²SCAN": {"forms": 6, "paths": 5, "further_tops_looked_at": 7}}, "forms": [{"form": "A", "Cl": {"neighbours_A": {"Ti": [2.47, 2.54, 2.6, 2.71, 2.78], "Si": [2.78, 2.87, 2.88, 2.99, 3.13]}, "next_atom_beyond_those_A": 3.19, "Voronoi_volume_A3": 16.4, "from_the_nearest_Si_site_A": 0.13, "Bader_charge_e": -0.83}, "emptiest_Si_site_before_it_was_emptied": {"neighbours_A": {"Si": [2.52, 2.52, 2.67, 2.79, 2.79, 3.19, 3.19, 3.19, 3.19], "Ti": [2.55, 2.55, 2.74, 2.74, 2.78]}, "next_atom_beyond_those_A": 4.18, "Voronoi_volume_A3": 13.9}, "nearest_atom_to_that_site_now_A": 2.4, "Cl_to_that_A": 2.4, "over_the_lowest_form_eV": {"r²SCAN": 0.0}}, {"form": "B", "Cl": {"neighbours_A": {"Ti": [2.35, 2.54, 2.58, 2.64], "Si": [2.73, 2.96, 2.98]}, "next_atom_beyond_those_A": 3.06, "Voronoi_volume_A3": 16.5, "from_the_nearest_Si_site_A": 0.39, "Bader_charge_e": -0.84}, "emptiest_Si_site_before_it_was_emptied": {"neighbours_A": {"Si": [2.52, 2.52, 2.67, 2.79, 2.79, 3.19, 3.19, 3.19, 3.19], "Ti": [2.55, 2.55, 2.74, 2.74, 2.78]}, "next_atom_beyond_those_A": 4.18, "Voronoi_volume_A3": 13.9}, "nearest_atom_to_that_site_now_A": 2.4, "Cl_to_that_A": 2.4, "over_the_lowest_form_eV": {"r²SCAN": 0.29}}, {"form": "C", "Cl": {"neighbours_A": {"Ti": [2.5, 2.5, 2.62, 2.62, 2.73], "Si": [2.8, 2.83, 2.83, 2.93, 2.93, 3.22, 3.22, 3.24, 3.24]}, "next_atom_beyond_those_A": 4.17, "Voronoi_volume_A3": 14.8, "from_the_nearest_Si_site_A": 0.02, "Bader_charge_e": -0.83}, "emptiest_Si_site_before_it_was_emptied": {"neighbours_A": {"Si": [2.52, 2.52, 2.67, 2.79, 2.79, 3.19, 3.19, 3.19, 3.19], "Ti": [2.55, 2.55, 2.74, 2.74, 2.78]}, "next_atom_beyond_those_A": 4.18, "Voronoi_volume_A3": 13.9}, "nearest_atom_to_that_site_now_A": 2.43, "Cl_to_that_A": 5.47, "over_the_lowest_form_eV": {"r²SCAN": 0.81}}, {"form": "D", "Cl": {"neighbours_A": {"Ti": [2.49, 2.51, 2.63, 2.68, 2.76], "Si": [2.78, 2.8, 2.83, 2.94, 2.94, 3.21, 3.23, 3.24, 3.24]}, "next_atom_beyond_those_A": 4.14, "Voronoi_volume_A3": 15.0, "from_the_nearest_Si_site_A": 0.04, "Bader_charge_e": -0.83}, "emptiest_Si_site_before_it_was_emptied": {"neighbours_A": {"Si": [2.52, 2.52, 2.67, 2.79, 2.79, 3.19, 3.19, 3.19, 3.19], "Ti": [2.55, 2.55, 2.74, 2.74, 2.78]}, "next_atom_beyond_those_A": 4.18, "Voronoi_volume_A3": 13.9}, "nearest_atom_to_that_site_now_A": 2.51, "Cl_to_that_A": 4.72, "over_the_lowest_form_eV": {"r²SCAN": 0.88}}], "main_hops": [{"hop": 1, "between_forms": ["B", "B"], "atoms_that_move_A": [["Cl", 2.01]], "Cl_at_the_top": {"neighbours_A": {"Ti": [2.25, 2.4, 2.4], "Si": [2.77, 2.77]}, "next_atom_beyond_those_A": 3.21, "Voronoi_volume_A3": 17.9, "Bader_charge_e": -0.82}, "top_over_its_two_ends_eV": {"r²SCAN": [0.45, 0.45]}, "top_over_the_lowest_form_eV": {"r²SCAN": 0.74}}, {"hop": 2, "between_forms": ["one that isn't listed", "D"], "atoms_that_move_A": [["Si", 2.5]], "Si_at_the_top": {"neighbours_A": {"Si": [2.31, 2.44], "Ti": [2.5, 2.51, 2.58, 2.66]}, "next_atom_beyond_those_A": 3.16, "Voronoi_volume_A3": 16.5, "Bader_charge_e": -0.75}, "top_over_the_lowest_form_eV": {"r²SCAN": 1.05}}, {"hop": 3, "between_forms": ["C", "D"], "atoms_that_move_A": [["Si", 2.56]], "Si_at_the_top": {"neighbours_A": {"Si": [2.29, 2.46], "Ti": [2.5, 2.51, 2.61, 2.69]}, "next_atom_beyond_those_A": 3.27, "Voronoi_volume_A3": 16.6, "Bader_charge_e": -0.69}, "top_over_its_two_ends_eV": {"r²SCAN": [0.34, 0.28]}, "top_over_the_lowest_form_eV": {"r²SCAN": 1.16}}], "lowest_route_in_any_direction": {"hops_in_a_repeat": 18, "repeat_A": 4.78, "highest_hop": 3, "migration_barrier_eV": {"r²SCAN": 1.16, "PBEsol": 1.19, "RPBE": 1.13}}}], "at_the_boundary": [{"defect": "Cl in place of Si, with one Si vacancy", "searched": {"PET-MAD": {"starts": 292, "forms": 310, "paths": 1084}, "r²SCAN": {"forms": 71, "paths": 42, "further_tops_looked_at": 45}}, "forms": [{"form": "A", "Cl": {"height_A": 0.26, "neighbours_A": {"Ti": [2.37, 2.44, 2.52]}, "next_atom_beyond_those_A": 2.88, "Voronoi_volume_A3": 18.2, "from_the_nearest_Si_site_A": 1.05, "Bader_charge_e": -0.79}, "emptiest_Si_site_before_it_was_emptied": {"height_A": 1.64, "neighbours_A": {"Si": [2.27, 2.42, 2.54, 2.7, 2.78, 2.91], "Ti": [2.45, 2.59, 2.73]}, "next_atom_beyond_those_A": 2.96, "Voronoi_volume_A3": 13.6}, "nearest_atom_to_that_site_now_A": 1.47, "Cl_to_that_A": 1.47, "over_the_lowest_form_eV": {"r²SCAN": 0.0}}, {"form": "B", "Cl": {"height_A": 0.89, "neighbours_A": {"Ti": [2.68, 2.7, 2.74, 2.75, 2.85], "Si": [2.89, 2.95, 2.95, 3.07, 3.17, 3.23, 3.26]}, "next_atom_beyond_those_A": 3.39, "Voronoi_volume_A3": 17.9, "from_the_nearest_Si_site_A": 0.24}, "emptiest_Si_site_before_it_was_emptied": {"height_A": 0.5, "neighbours_A": {"Ti": [2.44, 2.47, 2.63, 2.68], "Si": [2.5, 2.55, 2.65, 2.7]}, "next_atom_beyond_those_A": 3.1, "Voronoi_volume_A3": 14.4}, "nearest_atom_to_that_site_now_A": 2.22, "Cl_to_that_A": 2.89, "over_the_lowest_form_eV": {"r²SCAN": 0.79}}, {"form": "C", "Cl": {"height_A": 1.06, "neighbours_A": {"Ti": [2.57, 2.58, 2.73, 2.83, 3.07], "Si": [2.79, 2.9, 2.93, 2.94, 3.18]}, "next_atom_beyond_those_A": 3.23, "Voronoi_volume_A3": 17.1, "from_the_nearest_Si_site_A": 0.08, "Bader_charge_e": -0.77}, "emptiest_Si_site_before_it_was_emptied": {"height_A": 2.15, "neighbours_A": {"Ti": [2.51, 2.56, 2.7, 2.74, 2.78], "Si": [2.54, 2.54, 2.77, 2.78, 3.14, 3.17, 3.19, 3.21, 3.28]}, "next_atom_beyond_those_A": 3.75, "Voronoi_volume_A3": 14.6}, "nearest_atom_to_that_site_now_A": 1.52, "Cl_to_that_A": 3.21, "host_atoms_well_off_their_sites": 1, "over_the_lowest_form_eV": {"r²SCAN": 0.99}}, {"form": "D", "Cl": {"height_A": 0.33, "neighbours_A": {"Ti": [2.47, 2.5, 2.58], "Si": [2.63, 2.8, 2.88]}, "next_atom_beyond_those_A": 3.15, "Voronoi_volume_A3": 18.5, "from_the_nearest_Si_site_A": 0.85, "Bader_charge_e": -0.8}, "emptiest_Si_site_before_it_was_emptied": {"height_A": 0.62, "neighbours_A": {"Si": [2.27, 2.4, 2.59, 2.65, 2.69], "Ti": [2.52, 2.62, 2.8, 2.91]}, "next_atom_beyond_those_A": 2.96, "Voronoi_volume_A3": 13.6}, "nearest_atom_to_that_site_now_A": 1.49, "Cl_to_that_A": 4.65, "host_atoms_well_off_their_sites": 3, "over_the_lowest_form_eV": {"r²SCAN": 1.06}}, {"form": "E", "Cl": {"height_A": 1.27, "neighbours_A": {"Ti": [2.42, 2.51, 2.71, 2.9], "Si": [2.73, 2.84, 2.97, 2.98, 3.08]}, "next_atom_beyond_those_A": 3.17, "Voronoi_volume_A3": 16.4, "from_the_nearest_Si_site_A": 0.29, "Bader_charge_e": -0.78}, "emptiest_Si_site_before_it_was_emptied": {"height_A": 1.64, "neighbours_A": {"Si": [2.27, 2.42, 2.54, 2.7, 2.78, 2.91], "Ti": [2.45, 2.59, 2.73]}, "next_atom_beyond_those_A": 2.96, "Voronoi_volume_A3": 13.6}, "nearest_atom_to_that_site_now_A": 1.58, "Cl_to_that_A": 4.05, "host_atoms_well_off_their_sites": 2, "over_the_lowest_form_eV": {"r²SCAN": 1.13}}, {"form": "F", "Cl": {"height_A": 0.74, "neighbours_A": {"Ti": [2.31, 2.34, 2.43, 2.6], "Si": [2.79]}, "next_atom_beyond_those_A": 3.02, "Voronoi_volume_A3": 16.9, "from_the_nearest_Si_site_A": 0.56, "Bader_charge_e": -0.92}, "emptiest_Si_site_before_it_was_emptied": {"height_A": 2.13, "neighbours_A": {"Si": [2.53, 2.53, 2.55, 2.69, 2.81, 2.96, 3.14, 3.25, 3.26], "Ti": [2.57, 2.63, 2.67, 2.8, 2.82]}, "next_atom_beyond_those_A": 4.14, "Voronoi_volume_A3": 13.8}, "nearest_atom_to_that_site_now_A": 2.21, "Cl_to_that_A": 2.21, "over_the_lowest_form_eV": {"r²SCAN": 1.25}}, {"form": "G", "Cl": {"height_A": 1.9, "neighbours_A": {"Ti": [2.44, 2.57, 2.61, 2.64, 2.94], "Si": [2.75, 3.01, 3.02, 3.05, 3.07, 3.14, 3.15]}, "next_atom_beyond_those_A": 3.47, "Voronoi_volume_A3": 16.4, "from_the_nearest_Si_site_A": 0.39, "Bader_charge_e": -0.85}, "emptiest_Si_site_before_it_was_emptied": {"height_A": 0.8, "neighbours_A": {"Si": [2.44, 2.5, 2.53, 2.89, 2.97], "Ti": [2.51, 2.56, 2.57, 2.59, 2.62]}, "next_atom_beyond_those_A": 3.36, "Voronoi_volume_A3": 13.5}, "nearest_atom_to_that_site_now_A": 2.17, "Cl_to_that_A": 2.17, "over_the_lowest_form_eV": {"r²SCAN": 1.47}}, {"form": "H", "Cl": {"height_A": 2.24, "neighbours_A": {"Ti": [2.43, 2.53, 2.7, 2.75, 2.77], "Si": [2.8, 2.82, 2.82, 2.85, 2.99, 2.99]}, "next_atom_beyond_those_A": 3.19, "Voronoi_volume_A3": 15.0, "from_the_nearest_Si_site_A": 0.11, "Bader_charge_e": -0.82}, "emptiest_Si_site_before_it_was_emptied": {"height_A": 1.64, "neighbours_A": {"Si": [2.27, 2.42, 2.54, 2.7, 2.78, 2.91], "Ti": [2.45, 2.59, 2.73]}, "next_atom_beyond_those_A": 2.96, "Voronoi_volume_A3": 13.6}, "nearest_atom_to_that_site_now_A": 1.9, "Cl_to_that_A": 4.63, "over_the_lowest_form_eV": {"r²SCAN": 1.85}}, {"form": "I", "Cl": {"height_A": 2.26, "neighbours_A": {"Ti": [2.45, 2.52, 2.61, 2.72, 2.94], "Si": [2.78, 2.8, 2.82, 2.86, 2.99, 3.04, 3.1]}, "next_atom_beyond_those_A": 3.17, "Voronoi_volume_A3": 15.0, "from_the_nearest_Si_site_A": 0.14, "Bader_charge_e": -0.82}, "emptiest_Si_site_before_it_was_emptied": {"height_A": 1.64, "neighbours_A": {"Si": [2.27, 2.42, 2.54, 2.7, 2.78, 2.91], "Ti": [2.45, 2.59, 2.73]}, "next_atom_beyond_those_A": 2.96, "Voronoi_volume_A3": 13.6}, "nearest_atom_to_that_site_now_A": 1.69, "Cl_to_that_A": 4.67, "host_atoms_well_off_their_sites": 2, "over_the_lowest_form_eV": {"r²SCAN": 1.89}}], "main_hops": [{"hop": 1, "between_forms": ["E", "one that isn't listed"], "atoms_that_move_A": [["Si", 1.55], ["Si", 1.49], ["Si", 1.49], ["Si", 1.25], ["Si", 1.16]], "Si_at_the_top": {"height_A": 0.32, "neighbours_A": {"Si": [2.45, 2.66, 2.69], "Ti": [2.5, 2.63, 2.64]}, "next_atom_beyond_those_A": 3.05, "Voronoi_volume_A3": 16.3, "Bader_charge_e": -0.54}, "top_over_the_lowest_form_eV": {"r²SCAN": 1.3}}, {"hop": 2, "between_forms": ["D", "B"], "atoms_that_move_A": [["Cl", 2.1], ["Si", 1.72], ["Si", 1.39]], "Cl_at_the_top": {"height_A": 0.01, "neighbours_A": {"Ti": [2.51, 2.53, 3.05], "Si": [2.75, 2.78, 2.93]}, "next_atom_beyond_those_A": 3.17, "Voronoi_volume_A3": 20.6, "Bader_charge_e": -0.75}, "top_over_its_two_ends_eV": {"r²SCAN": [0.27, 0.54]}, "top_over_the_lowest_form_eV": {"r²SCAN": 1.33}}, {"hop": 3, "between_forms": ["one that isn't listed", "one that isn't listed"], "atoms_that_move_A": [["Si", 1.37], ["Si", 1.06]], "Si_at_the_top": {"height_A": 0.85, "neighbours_A": {"Si": [2.32, 2.39, 2.52, 2.7], "Ti": [2.51, 2.62, 2.64], "Cl": [2.7]}, "next_atom_beyond_those_A": 3.18, "Voronoi_volume_A3": 14.3, "Bader_charge_e": -0.53}, "top_over_the_lowest_form_eV": {"r²SCAN": 1.35}}, {"hop": 4, "between_forms": ["E", "C"], "atoms_that_move_A": [["Si", 1.44]], "Si_at_the_top": {"height_A": 1.54, "neighbours_A": {"Si": [2.29, 2.48, 2.88], "Ti": [2.42, 2.49, 2.62]}, "next_atom_beyond_those_A": 3.07, "Voronoi_volume_A3": 15.4, "Bader_charge_e": -0.64}, "top_over_its_two_ends_eV": {"r²SCAN": [0.23, 0.37]}, "top_over_the_lowest_form_eV": {"r²SCAN": 1.36}}, {"hop": 5, "between_forms": ["F", "G"], "atoms_that_move_A": [["Cl", 1.83]], "Cl_at_the_top": {"height_A": 1.34, "neighbours_A": {"Ti": [2.28, 2.43, 2.47]}, "next_atom_beyond_those_A": 2.89, "Voronoi_volume_A3": 17.9, "Bader_charge_e": -0.85}, "top_over_its_two_ends_eV": {"r²SCAN": [0.44, 0.22]}, "top_over_the_lowest_form_eV": {"r²SCAN": 1.69}}, {"hop": 6, "between_forms": ["one that isn't listed", "one that isn't listed"], "atoms_that_move_A": [["Si", 2.4]], "Si_at_the_top": {"height_A": 0.48, "neighbours_A": {"Si": [2.35, 2.35, 2.41], "Ti": [2.44, 2.6, 2.61]}, "next_atom_beyond_those_A": 3.21, "Voronoi_volume_A3": 16.2, "Bader_charge_e": -0.53}, "top_over_the_lowest_form_eV": {"r²SCAN": 1.96}}, {"hop": 7, "between_forms": ["one that isn't listed", "one that isn't listed"], "atoms_that_move_A": [["Si", 1.88], ["Si", 1.87], ["Si", 1.3]], "Si_at_the_top": {"height_A": 1.77, "neighbours_A": {"Si": [2.49, 2.54, 2.69, 2.73, 3.0, 3.04], "Ti": [2.57, 2.7, 2.7, 2.72, 3.12]}, "next_atom_beyond_those_A": 3.21, "Voronoi_volume_A3": 14.9, "Bader_charge_e": -0.56}, "top_over_the_lowest_form_eV": {"r²SCAN": 2.01}}, {"hop": 8, "between_forms": ["I", "one that isn't listed"], "atoms_that_move_A": [["Si", 1.38], ["Si", 1.3], ["Si", 1.08]], "Si_at_the_top": {"height_A": 1.16, "neighbours_A": {"Si": [2.28, 2.36, 2.4], "Ti": [2.56, 2.65, 2.65, 2.67, 2.99]}, "next_atom_beyond_those_A": 3.49, "Voronoi_volume_A3": 14.7, "Bader_charge_e": -0.88}, "top_over_the_lowest_form_eV": {"r²SCAN": 2.02}}, {"hop": 9, "between_forms": ["I", "H"], "atoms_that_move_A": [["Si", 1.66], ["Si", 1.37]], "Si_at_the_top": {"height_A": 1.27, "neighbours_A": {"Si": [2.3, 2.64, 2.68], "Ti": [2.5, 2.58, 2.63, 2.68]}, "next_atom_beyond_those_A": 3.07, "Voronoi_volume_A3": 15.9, "Bader_charge_e": -0.74}, "top_over_its_two_ends_eV": {"r²SCAN": [0.15, 0.19]}, "top_over_the_lowest_form_eV": {"r²SCAN": 2.04}}], "lowest_route_along_[1-10]": {"hops_in_a_repeat": 12, "repeat_A": {"[1-10]": 4.76, "normal to [1-10]": 0.0}, "highest_hop": 4, "migration_barrier_eV": {"r²SCAN": 1.36, "PBEsol": 1.34, "RPBE": 1.26}}, "lowest_route_along_the_normal_to_[1-10]": {"hops_in_a_repeat": 38, "repeat_A": {"[1-10]": 1.16, "normal to [1-10]": 7.52}, "highest_hop": 9, "migration_barrier_eV": {"r²SCAN": 2.04, "PBEsol": 2.19, "RPBE": 2.0}}}], "result": {"in the perfect crystal": {"migration_barrier_eV": {"r²SCAN": 1.16, "PBEsol": 1.19, "RPBE": 1.13}}, "along [1-10]": {"migration_barrier_eV": {"r²SCAN": 1.36, "PBEsol": 1.34, "RPBE": 1.26}}, "along the normal to [1-10]": {"migration_barrier_eV": {"r²SCAN": 2.04, "PBEsol": 2.19, "RPBE": 2.0}}, "segregation_energy_eV_negative_if_bound": {"r²SCAN": -2.29, "PBEsol": -2.28, "RPBE": -2.17}, "easiest_top_over_the_lowest_state_in_the_perfect_crystal_eV": {"r²SCAN": -0.93, "PBEsol": -0.94, "RPBE": -0.92}, "easiest_direction_less_the_perfect_crystal_eV": {"r²SCAN": 0.2, "PBEsol": 0.15, "RPBE": 0.13}, "agreement": "The methods agree on the sign. In r²SCAN, PBEsol and RPBE the migration barrier is higher along the boundary. They span 0.07 eV, or 35% of the largest.", "with_the_segregation_energy_counted": {"about": "That difference plus the segregation energy is the change in the activation energy of the flux that this defect carries, while it's dilute and in equilibrium with the perfect crystal. A strongly bound one soon fills its sites, and then gains less. Another defect may carry more.", "easiest_direction_less_the_perfect_crystal_eV": {"r²SCAN": -2.09, "PBEsol": -2.13, "RPBE": -2.04}, "agreement": "The methods agree on the sign. In r²SCAN, PBEsol and RPBE that flux has a lower activation energy along the boundary. They span 0.09 eV, or 4% of the largest."}, "log10_rates": {"about": "The common logarithm of (kT/h) exp(−E/kT), per second, with that migration barrier as E. The prefactor is assumed, and entropies and correlation are left out, so it may be off by a few powers of ten. It's for a defect that is already there.", "at_100_C": {"easiest direction": {"r²SCAN": -5.5, "PBEsol": -5.2, "RPBE": -4.1, "spread": 1.4}, "perfect crystal": {"r²SCAN": -2.8, "PBEsol": -3.2, "RPBE": -2.4, "spread": 0.8}}, "at_400_C": {"easiest direction": {"r²SCAN": 3.0, "PBEsol": 3.1, "RPBE": 3.7, "spread": 0.7}, "perfect crystal": {"r²SCAN": 4.5, "PBEsol": 4.2, "RPBE": 4.7, "spread": 0.5}}}}, "structures": {"of": "Cl in place of Si, with one Si vacancy, at the boundary, relaxed in r²SCAN", "cell_A": [[9.5151, 0.0, 0.0], [3.6002, 7.5218, 0.0], [0.0, 0.0, 28.5201]], "boundary_at_z_A": 14.26, "symbols": "Ti Ti Ti Ti Ti Ti Ti Ti Si Si Si Si Si Si Si Si Si Si Si Si Ti Ti Ti Ti Ti Ti Ti Ti Ti Ti Ti Ti Ti Ti Ti Ti Ti Ti Ti Ti Ti Ti Ti Ti Ti Ti Ti Ti Ti Ti Ti Ti Ti Ti Ti Ti Ti Ti Ti Ti Si Si Si Si Si Si Si Si Si Si Si Si Si Si Si Si Si Si Si Si Si Si Si Si Si Si Si Si Si Si Si Si Si Si Si Si Si Si Si Si Si Si Si Si Si Si Si Si Si Si Si Si Si Si Si Si Si Si Si Si Si Si Si Si Si Si Si Si Si Si Si Si Si Si Si Si Si Si Si Si Si Si Cl", "lowest_form_A": [[-0.02, 3.61, 1.32], [1.09, 0.76, 1.96], [3.6, 1.86, 27.32], [2.4, 4.92, 28.02], [4.74, 3.61, 1.32], [5.85, 0.76, 1.96], [8.36, 1.86, 27.32], [7.16, 4.92, 28.02], [0.09, 6.03, 0.62], [2.33, 2.71, 0.8], [2.41, 7.12, 0.99], [1.09, 3.11, 26.73], [-0.12, 5.99, 26.88], [1.19, 0.91, 28.02], [4.85, 6.03, 0.62], [7.09, 2.71, 0.8], [7.17, 7.12, 0.99], [5.85, 3.11, 26.73], [4.64, 5.99, 26.88], [5.94, 0.91, 28.02], [2.36, 7.07, 3.67], [3.51, 4.18, 4.32], [1.14, 2.98, 6.06], [2.31, 0.1, 6.65], [3.52, 6.42, 8.39], [-0.06, 3.52, 9.03], [2.31, 2.31, 10.76], [2.36, 6.9, 11.32], [-0.24, 5.89, 13.16], [1.16, 2.68, 13.74], [3.68, 3.76, 15.64], [2.61, 6.73, 16.2], [1.3, 0.4, 17.92], [0.14, 3.31, 18.55], [2.48, 4.52, 20.32], [1.3, 7.43, 20.9], [0.06, 1.12, 22.65], [3.63, 4.04, 23.26], [1.26, 5.24, 24.98], [1.22, 0.69, 25.58], [7.12, 7.07, 3.67], [8.27, 4.18, 4.32], [5.89, 2.98, 6.06], [7.06, 0.09, 6.65], [8.28, 6.41, 8.4], [4.7, 3.52, 8.99], [7.05, 2.34, 10.74], [7.09, 6.86, 11.33], [4.59, 5.66, 13.09], [5.95, 2.62, 13.75], [8.42, 3.89, 15.61], [7.36, 6.64, 16.26], [6.03, 0.41, 17.95], [4.88, 3.31, 18.57], [7.23, 4.53, 20.32], [6.05, 7.43, 20.9], [4.82, 1.12, 22.66], [8.4, 4.04, 23.25], [6.02, 5.24, 24.98], [5.98, 0.69, 25.58], [2.34, 4.87, 2.13], [3.52, 1.91, 2.77], [0.02, 5.93, 3.02], [1.15, 3.09, 3.52], [1.1, 0.74, 4.5], [1.14, 5.35, 5.13], [3.54, 1.84, 5.28], [3.56, 6.47, 5.85], [3.49, 4.16, 6.86], [-0.1, 1.25, 7.44], [1.17, 5.26, 7.62], [2.35, 2.36, 8.22], [2.27, 0.05, 9.2], [2.28, 4.67, 9.8], [-0.02, 1.16, 9.96], [-0.02, 5.79, 10.56], [-0.09, 3.55, 11.61], [1.18, 0.5, 12.15], [2.36, 4.5, 12.31], [4.69, 3.54, 11.53], [2.22, 6.74, 13.74], [1.32, 4.84, 14.99], [1.24, 0.29, 15.2], [1.34, 2.6, 16.36], [0.17, 5.58, 17.02], [3.62, 1.55, 17.22], [2.49, 4.42, 17.78], [2.53, 6.75, 18.75], [2.52, 2.15, 19.35], [0.08, 5.66, 19.53], [0.07, 1.05, 20.09], [0.11, 3.37, 21.11], [3.7, 6.29, 21.68], [2.41, 2.28, 21.88], [1.24, 5.18, 22.44], [1.3, 7.49, 23.44], [1.28, 2.88, 24.06], [3.6, 6.41, 24.2], [3.57, 1.79, 24.78], [3.63, 4.05, 25.83], [2.41, 7.05, 26.37], [7.1, 4.87, 2.13], [8.27, 1.91, 2.77], [4.78, 5.93, 3.02], [5.91, 3.09, 3.52], [5.86, 0.74, 4.5], [5.9, 5.35, 5.14], [8.3, 1.84, 5.28], [8.31, 6.46, 5.86], [8.25, 4.15, 6.86], [4.66, 1.24, 7.45], [5.93, 5.26, 7.63], [7.1, 2.36, 8.2], [7.02, 0.05, 9.2], [7.05, 4.68, 9.82], [4.65, 1.18, 9.99], [4.74, 5.77, 10.54], [5.85, 0.55, 12.0], [7.12, 4.5, 12.46], [8.43, 1.59, 12.63], [6.8, 6.72, 13.84], [8.32, 1.49, 14.9], [6.05, 4.76, 15.01], [6.01, 0.29, 15.33], [6.08, 2.57, 16.39], [4.89, 5.56, 17.0], [8.38, 1.55, 17.29], [7.24, 4.41, 17.79], [7.28, 6.76, 18.78], [7.24, 2.16, 19.4], [4.84, 5.66, 19.53], [4.8, 1.05, 20.11], [4.87, 3.37, 21.12], [8.46, 6.29, 21.69], [7.17, 2.27, 21.89], [6.0, 5.18, 22.44], [6.06, 7.5, 23.45], [6.03, 2.89, 24.07], [8.35, 6.41, 24.21], [8.33, 1.79, 24.78], [8.38, 4.05, 25.83], [7.16, 7.05, 26.37], [3.59, 2.05, 14.0]], "top_of_the_easiest_route_A": [[-0.02, 3.61, 1.32], [1.09, 0.76, 1.96], [3.6, 1.86, 27.32], [2.4, 4.92, 28.02], [4.74, 3.61, 1.32], [5.85, 0.76, 1.96], [8.36, 1.86, 27.32], [7.16, 4.92, 28.02], [0.09, 6.03, 0.62], [2.33, 2.71, 0.8], [2.41, 7.12, 0.99], [1.09, 3.11, 26.73], [-0.12, 5.99, 26.88], [1.19, 0.91, 28.02], [4.85, 6.03, 0.62], [7.09, 2.71, 0.8], [7.17, 7.12, 0.99], [5.85, 3.11, 26.73], [4.64, 5.99, 26.88], [5.94, 0.91, 28.02], [2.38, 7.04, 3.67], [3.53, 4.15, 4.31], [1.17, 2.94, 6.04], [2.35, 0.03, 6.64], [3.58, 6.35, 8.38], [0.01, 3.42, 8.98], [2.31, 2.24, 10.69], [2.34, 6.76, 11.26], [0.03, 5.63, 12.98], [1.21, 2.7, 13.86], [3.59, 3.98, 15.57], [2.6, 6.84, 16.21], [1.2, 0.51, 17.93], [0.04, 3.39, 18.58], [2.42, 4.61, 20.32], [1.25, 7.49, 20.89], [0.02, 1.18, 22.65], [3.6, 4.08, 23.26], [1.24, 5.26, 24.98], [1.2, 0.7, 25.58], [7.14, 7.04, 3.67], [8.29, 4.15, 4.3], [5.93, 2.93, 6.06], [7.1, 0.04, 6.63], [8.32, 6.34, 8.39], [4.75, 3.44, 9.01], [7.19, 2.18, 10.83], [7.24, 6.72, 11.27], [4.74, 5.83, 13.03], [5.87, 2.7, 13.78], [8.38, 3.92, 15.54], [7.2, 6.83, 16.23], [5.97, 0.49, 17.88], [4.82, 3.38, 18.57], [7.18, 4.59, 20.3], [6.01, 7.5, 20.89], [4.78, 1.17, 22.64], [8.36, 4.08, 23.26], [6.0, 5.26, 24.97], [5.96, 0.7, 25.58], [2.35, 4.86, 2.13], [3.52, 1.89, 2.77], [0.03, 5.92, 3.02], [1.17, 3.06, 3.51], [1.13, 0.7, 4.5], [1.17, 5.31, 5.12], [3.58, 1.8, 5.28], [3.6, 6.41, 5.84], [3.54, 4.1, 6.85], [-0.06, 1.18, 7.4], [1.22, 5.2, 7.61], [2.4, 2.29, 8.16], [2.32, -0.01, 9.22], [2.37, 4.58, 9.78], [0.04, 1.03, 9.89], [0.07, 5.67, 10.48], [-0.02, 3.43, 11.57], [2.93, 1.08, 12.72], [2.54, 4.39, 12.43], [2.29, 6.65, 13.72], [3.78, 1.6, 14.79], [1.23, 4.96, 15.06], [1.3, 2.91, 16.49], [0.03, 5.66, 17.0], [3.54, 1.67, 17.22], [2.46, 4.56, 17.81], [2.45, 6.88, 18.73], [2.43, 2.24, 19.39], [0.03, 5.75, 19.51], [-0.0, 1.13, 20.11], [0.06, 3.44, 21.11], [3.64, 6.35, 21.7], [2.38, 2.33, 21.88], [1.19, 5.23, 22.45], [1.27, 7.54, 23.44], [1.24, 2.92, 24.07], [3.57, 6.45, 24.21], [3.55, 1.81, 24.78], [3.61, 4.07, 25.83], [2.4, 7.06, 26.37], [7.1, 4.86, 2.13], [8.28, 1.89, 2.76], [4.79, 5.92, 3.02], [5.93, 3.06, 3.51], [5.88, 0.71, 4.5], [5.92, 5.3, 5.13], [8.32, 1.8, 5.26], [8.36, 6.41, 5.84], [8.29, 4.09, 6.85], [4.71, 1.18, 7.45], [5.98, 5.19, 7.63], [7.15, 2.29, 8.23], [7.07, -0.01, 9.16], [7.1, 4.54, 9.81], [4.79, 1.08, 9.98], [4.82, 5.7, 10.54], [4.71, 3.41, 11.57], [5.9, 0.5, 12.21], [7.3, 4.32, 12.46], [9.6, 1.04, 12.35], [7.28, 6.47, 13.75], [8.18, 1.61, 14.5], [5.99, 4.87, 15.04], [5.93, 0.36, 15.05], [6.02, 2.7, 16.39], [4.85, 5.56, 17.13], [8.26, 1.69, 17.11], [7.18, 4.49, 17.74], [7.23, 6.84, 18.75], [7.21, 2.21, 19.34], [4.78, 5.73, 19.58], [4.77, 1.12, 20.09], [4.82, 3.43, 21.12], [8.41, 6.34, 21.68], [7.13, 2.33, 21.87], [5.96, 5.23, 22.43], [6.03, 7.53, 23.44], [6.0, 2.91, 24.06], [8.33, 6.45, 24.2], [8.31, 1.81, 24.78], [8.37, 4.07, 25.83], [7.16, 7.06, 26.37], [1.19, 0.36, 15.44]]}, "notes_on_the_results": {"doubts": ["For Cl in place of Si, with one Si vacancy, at the boundary: in this narrow cell it can travel through its periodic image, by a closed row of displaced atoms or by leaving a part of itself behind, which is no lone defect's route. Such forms, and the hops whose proposed paths do so, were set aside. "]}, "run_times": ["search for forms and paths on the learned potential PET-MAD, 2 runs (143 atoms): 1,408 to 3,676 s each on 16 vCPUs (AMD EPYC).", "r²SCAN relaxations of forms, paths and saddles in the DFT code, 127 runs (95 to 143 atoms): 66 to 5,314 s each on 8 vCPUs (AMD EPYC, AMD EPYC 9755, Intel Xeon, Intel Xeon 6975P-C).", "search for forms and paths on the learned potential PET-MAD, 25 runs (95 to 143 atoms): 3 to 2,312 s each on 8 vCPUs (AMD EPYC, Intel Xeon).", "r²SCAN relaxations of forms, paths and saddles in the DFT code (143 atoms): 1,029 s on 32 vCPUs (Intel Xeon 6975P-C).", "r²SCAN single point, with a search for lower electronic states, in the DFT code, 18 runs (143 atoms): 28 to 43 s each on one H100.", "PBEsol stresses of the perfect crystal, for its lattice, in the DFT code (6 atoms): 76 s on 16 vCPUs (AMD EPYC).", "PBEsol single point, with a search for lower electronic states, in the DFT code, 6 runs (143 to 144 atoms): 20 to 28 s each on one H100.", "RPBE stresses of the perfect crystal, for its lattice, in the DFT code (6 atoms): 59 s on 16 vCPUs (AMD EPYC).", "RPBE single point, with a search for lower electronic states, in the DFT code, 6 runs (143 to 144 atoms): 20 to 27 s each on one H100.", "r²SCAN single point, with a search for lower electronic states, in the DFT code (144 atoms): 26 s on one H200.", "r²SCAN single point, with a search for lower electronic states, in the DFT code, 8 runs (95 to 96 atoms): 220 to 668 s each on 8 vCPUs (AMD EPYC, Intel Xeon).", "PBEsol single point, with a search for lower electronic states, in the DFT code, 3 runs (95 to 96 atoms): 196 to 456 s each on 8 vCPUs (AMD EPYC, Intel Xeon).", "RPBE single point, with a search for lower electronic states, in the DFT code, 3 runs (95 to 96 atoms): 174 to 436 s each on 8 vCPUs (AMD EPYC, Intel Xeon)."]}